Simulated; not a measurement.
{"formula": "SmPd2Al3", "space_group": "P6/mmm", "property": "sound speeds, the Debye temperature, and rough estimates of the thermal conductivity", "method": {"name": "Christoffel's equation for sound, starting from the crystal as relaxed in AM05", "program": "VASP 6.6.1", "run_in": "AM05", "by_quantity": ["Debye temperature, longitudinal speed of sound, transverse speed of sound: AM05, from the elastic constants"], "in_general": "The elastic constants, from strained cells in the ground state's own method, give the speeds and the Debye temperature. Cahill's model gives the conductivity of a glass, and Slack's formula a rough one for the crystal, with no scattering calculated and the anharmonicity guessed from Poisson's ratio. In our test on 51 measured crystals, with r²SCAN's elastic constants, Slack's was typically off by a factor of 2.6, either way. The ground state's own program gives the stresses. Our own scripts fit the elastic constants to them, and apply the published formulas.", "caveats": ["Our PAW files hold the 4f electrons of Sm in the core, as those of a trivalent ion, so its 4f moments and levels are left out unless a method treats that shell by name."]}, "structure": {"cell": {"a": 5.374, "c": 4.199}, "sites": [["Sm", "1a", 0, 0, 0], ["Pd", "2c", "1/3", "2/3", 0], ["Al", "3g", 0.5, 0, 0.5]], "relaxed_in": "AM05", "starting_structure": "a measured one from the Crystallography Open Database"}, "values": {"longitudinal_sound_speed_of_a_polycrystal_in_km/s": 5.49, "shear_sound_speed_of_a_polycrystal_in_km/s": 3.1, "Debye_mean_of_the_sound_speeds_in_km/s": 3.44, "highest_sound_speed_in_any_direction_in_km/s": 6.0, "lowest_sound_speed_in_any_direction_in_km/s": 2.95, "acoustic_impedance_of_a_polycrystal_in_MRayl": 38.5, "Debye_temperature_from_the_elastic_constants_in_K": 394, "least_lattice_thermal_conductivity_at_300_K_by_Cahill's_model_in_W/(m_K)": 0.86, "lattice_thermal_conductivity_at_300_K_by_Slack's_formula_in_W/(m_K)": null}, "notes_on_the_results": {"notes": ["Sound, from the elastic constants by VASP's AM05: in a polycrystal 5.49 km/s lengthwise and 3.10 in shear, from a bulk modulus of 122 GPa, a shear modulus of 67.3 GPa and a density of 7.02 g/cm³. Its acoustic impedance is 38.5 MRayl.", "The three waves' speeds in km/s are 5.29, 3.13 and 2.95 along a; 6.00, 3.13 and 3.13 along c. Over all directions they range from 2.95 to 6.00.", "Debye temperature: 394 K, from a mean speed of 3.44 km/s, which is over the single crystal's directions and weights the slowest waves most.", "Cahill's model gives 0.86 W/(m K) at 300 K for the conductivity that its lattice would have as a glass, which is roughly the least that it could have.", "In AM05 it is a metal, whose electrons carry and scatter heat, so Slack's estimate is left out."]}, "run_times": {"this_calculation": ["The learned potential PET-OMat, finite-difference Hessian to precondition DFT's relaxation, 4 runs (6 atoms): 1 to 9 s each on 4 vCPUs (AMD EPYC), summing to 20 s.", "VASP, AM05 relaxation in a fixed cell for the elastic constants, 4 runs (6 atoms, 2,704 k-points): from 52 s (1 step) to 9.9 min (2 steps) on 16 vCPUs, summing to 20 min.", "Together these used 5.2 vCPU-hours."]}}